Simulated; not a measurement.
{"formula": "ZrGeTeSe3", "space_group": "Cmc2_1", "property": "relaxed structure and formation energy", "method": {"name": "r²SCAN+rVV10", "program": "dft", "known_error": "On layered crystals in our tests, it missed measured formation enthalpies by 0.08 eV per atom and volumes by 1.9% on average. Its competing phases and elements may have used one too. Put on one zero, their energies agreed within 0.13 meV per atom in nine of ten, but about one magnetic run in fifty ended in another state."}, "notes": ["A learned potential took the relaxation's first steps, and DFT finished it. No distortion of lower symmetry was looked for, except any that an order of spins or orbitals brings, so the crystal may be unstable against one.", "The values with spin–orbit coupling rest on a further run, with no atom moved. All the others leave it out.", "The hull is built from a list of measured and predicted phases of these elements, in the same method. Most of those were relaxed by a learned potential and then loosely by DFT, which in a few left the potential's cell as it was.", "In our tests the cohesive energies of 22 transition metals missed by 0.4 eV per atom on average, and a compound carries its elements' errors in proportion.", "A label such as Se1 counts that element's sites, in the structure's order.", "Our list of phases has no other structure of this formula, so none was compared.", "Without spin–orbit coupling, a narrow gap in r²SCAN+rVV10 of a compound of Sb, Te, Hg or Tl can be too wide as well as too narrow."], "caution": "Some of these results are doubtful; see the notes after them.", "values": {"formation_energy_eV_per_atom": -0.856, "energy_above_hull_meV_per_atom": 15, "cohesive_energy_eV_per_atom": 4.3, "band_gap_eV": 0.56, "gap_is_direct": false, "least_direct_gap_eV": 0.65, "density_g_per_cm3": 5.66, "volume_Å3_per_atom": 25.82, "magnetic_order": "none", "formation_energy_with_spin_orbit_eV_per_atom": -0.854, "band_gap_with_spin_orbit_eV": 0.54, "least_direct_gap_with_spin_orbit_eV": 0.62, "dimensions_of_bonding": 2, "is_polar": true, "nearest_neighbours_Å": {"Ge–Se": 2.48, "Te–Se": 2.54, "Zr–Se": 2.76}, "neighbours": {"Zr": "5 Se (4 at 2.76 and 1 at 2.85 Å), 1 Ge at 2.85 Å and 2 Te at 2.96 Å", "Ge": "3 Se (1 at 2.48 and 2 at 2.49 Å), 1 Zr at 2.85 Å and 2 Te at 3.39 Å [2 more Se at 3.46 Å]", "Te": "1 Se at 2.54 Å, 2 Zr at 2.96 Å and 2 Ge at 3.39 Å", "Se1": "2 Ge at 2.49 Å (100° apart) and 1 Zr at 2.85 Å", "Se2": "1 Ge at 2.48 Å and 2 Zr at 2.76 Å", "Se3": "1 Te at 2.54 Å and 2 Zr at 2.76 Å"}, "shortest_distances_of_other_pairs_Å": {"Zr–Zr": 3.81, "Ge–Ge": 3.81}, "lowest_mixture_of_other_formulas": [{"formula": "ZrSe2", "space_group": "P-3m1", "share_of_atoms": 0.5, "formation_energy_eV_per_atom": -1.57, "structure_is_from": "the Materials Project"}, {"formula": "GeSe2", "space_group": "I-42d", "share_of_atoms": 0.25, "formation_energy_eV_per_atom": -0.301, "structure_is_from": "the Materials Project"}, {"formula": "GeTe", "space_group": "R-3m", "share_of_atoms": 0.167, "formation_energy_eV_per_atom": -0.069, "structure_is_from": "Alexandria"}, {"formula": "Te", "share_of_atoms": 0.083}], "energy_above_that_mixture_meV_per_atom": 15}, "structure": {"cell": {"a": 3.809, "b": 15.525, "c": 10.478}, "sites": [["Zr", "4a", 0, 0.1543, 0], ["Ge", "4a", 0, 0.2779, 0.2011], ["Te", "4a", 0, 0.4029, 0.6996], ["Se", "4a", 0, 0.1207, 0.7329], ["Se", "4a", 0, 0.2275, 0.4256], ["Se", "4a", 0, 0.4737, 0.4807]], "relaxed_in": "r²SCAN+rVV10", "before_relaxation": {"source": "a calculated one from the Open Quantum Materials Database", "space_group": "Cmc2_1", "cell": {"a": 3.831, "b": 16.288, "c": 10.571}, "sites": [["Zr", "4a", 0, 0.1571, 0], ["Ge", "4a", 0, 0.2752, 0.2027], ["Te", "4a", 0, 0.4005, 0.698], ["Se", "4a", 0, 0.1257, 0.7336], ["Se", "4a", 0, 0.2285, 0.4292], ["Se", "4a", 0, 0.4653, 0.4767]]}}, "notes_on_the_results": {"notes": ["With a gap as narrow as this crystal's, r²SCAN+rVV10 can put the wrong valley lowest, as it does in Ge.", "Through its 5 Se, Zr shares edges with 2 Zr and 2 Ge. Through its 3 Se, Ge shares edges with 2 Zr, and corners with 2 Ge (Ge–Se–Ge 100°). That count leaves out Te.", "The strongest bonds, judged by their lengths, form layers, and the shortest contact between those is Te–Se at 3.51 Å.", "The formation energy is relative to ω-Zr (lower in r²SCAN+rVV10 than its usual form), diamond Ge, trigonal Te and trigonal Se.", "No moments survive from a start with parallel spins.", "The band gap is indirect, from the zone-boundary point k = (0, 1, 0) to a point near k = (0, 0, 0.48). The least direct gap lies at the zone-boundary point k = (0, 1, 0). Here k is in the reciprocal axes of the conventional cell."]}, "run_times": {"relaxation_and_ground_state": ["The learned potential PET-MAD, first guess at the structure, which DFT may not use (12 atoms): 10 s on 4 vCPUs (Intel Xeon).", "r²SCAN+rVV10 single point, 3 runs (12 atoms): from 13 s (40 k-points) to 37 s (160 k-points) on 4 vCPUs (AMD EPYC), summing to 74 s.", "r²SCAN+rVV10 relaxation, 2 runs (12 atoms): 14 s (120 k-points, 2 steps) and 28 s (81 k-points, 9 steps) on 16 vCPUs (AMD EPYC).", "r²SCAN+rVV10 single point with band energies (12 atoms, 80 k-points, bands at 100 k-points): 31 s on 16 vCPUs (AMD EPYC).", "r²SCAN+rVV10 single point with band energies, 2 runs (12 atoms, 80 k-points): 25 s (bands at 8 k-points) and 29 s (bands at 7 k-points) on 4 vCPUs (AMD EPYC).", "r²SCAN+rVV10+SOC single point with band energies (12 atoms, 40 k-points, bands at 11 k-points): 31 s on 16 vCPUs (AMD EPYC).", "Together these used 37 vCPU-minutes."]}}